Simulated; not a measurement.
{"formula": "GaV4N2S", "space_group": "P-6m2", "property": "magnetic moments under pressure", "method": {"name": "r²SCAN, from cells of slightly less and more volume with the shape and atoms relaxed, at 0 K", "program": "dft", "known_error": "In our tests of r²SCAN on three strongly magnetic metals, the net moment's fall with pressure was within 12% of the measured one in two of them, but three times too small in YFe₂, and in 29 crystals whose d ln m/d ln V was 1 or more, another meta-GGA found no magnetic order in half, and typically differed by a factor of two in the rest."}, "notes": ["r²SCAN can give V, Cr or Mn moments that are too large, or that the real metal lacks, and may then make it far too soft. In one test, on ten metals in which a third or more of the atoms were of those elements and had at least 1 μB, three bulk moduli were 24 to 43% below the measured ones, and the rest within 18%.", "The remaining notes are on the crystal's structure and ground state.", "r²SCAN can give a metal moments that are too large, or that the real one lacks, and can choose the wrong order."], "caution": "Some of these results are doubtful; see the notes after them.", "structure": {"cell": {"a": 3.084, "c": 11.55}, "sites": [["Ga", "1a", 0, 0, 0], ["V", "2g", 0, 0, 0.3516], ["V", "2h", "1/3", "2/3", 0.1796], ["N", "2i", "2/3", "1/3", 0.2641], ["S", "1d", "1/3", "2/3", 0.5]], "relaxed_in": "r²SCAN", "starting_structure": "a calculated one from the Open Quantum Materials Database"}, "values": {"log_moment_slope_with_log_volume": 2.63, "hydrostatic_bulk_modulus_GPa": 143}, "ground_state": {"method": "r²SCAN", "program": "dft", "energy_above_hull_meV_per_atom": 135, "magnetic_order": "antiferromagnetic", "kind_of_order_is_decided_in_this_method": false}, "notes_on_the_results": {"notes": ["With 2% less and more volume (steps of 0.02 in ln V), and the shape and atoms relaxed, in the same magnetic order, the pressure changes by +2.99 and −2.72 GPa, which is a bulk modulus of 143 GPa. Each 1% of volume changes a by 0.36% and c by 0.27%.", "The integral of the spin density's size, which is 0.78 μB per atom, changes by −5.33% when squeezed and by +5.18% when stretched, so d ln m/d ln V is 2.63.", "Its elastic constants didn't settle whether the structure is mechanically stable, and these results are for it with its symmetry kept.", "The remaining notes are on the crystal's structure and ground state.", "The magnetic order is undecided, since the lowest states are too close to rank with confidence."]}, "run_times": {"this_property": ["r²SCAN relaxation in a fixed cell, 5 runs (16 atoms, 768 k-points, spin-polarised): from 24 s (3 steps) to 29 s (4 steps) on 16 vCPUs (AMD EPYC), summing to 2.2 min."]}}